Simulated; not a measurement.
{"film": "amorphous In–Zn oxide (In:Zn = 1:5)", "defect": "one added H", "method": "Plane-wave PAW DFT in VASP 6.6.1, with the potentials In_d, Ga_d_GW, Zn, O and H, at 450 eV, in a periodic amorphous cell of about 72 metal atoms, made self-consistent at the one k-point (¼, ¼, ¼). Each run begins with a rough one in PBEsol, which in a charged cell gives a BRMIX warning, as it starts from neutral atoms. Every run is a single point at a structure that r²SCAN relaxed in our DFT code, in a cell that a learned potential had quenched. A defect's structure is a minimum from a search about one site. It needn't be the lowest there, nor its charge the stable one. The cell has one defect for about 100 O, and a uniform background cancels any charge. Its O are matched to the perfect film's by the least movement, which also names any vacant site, and a distance from the defect is from the nearest of that site and its H. r²SCAN and LAK are meta-GGAs, and HSE06 is a screened hybrid. A shift is a core electron's binding energy, as XPS sees it, less its element's mean in the perfect cell. An initial-state shift has no hole, and is that of the depth of r²SCAN's 1s level, for the metals too. A shift with the hole comes from the cost in total energy of taking an electron from one atom's O 1s, In 3d, Ga 2p or Zn 2p shell and out of the cell, while the valence electrons relax, without spin, and the atoms and the other core electrons are held. That cost less the 1s level's depth is set against its mean over eight O, or two atoms of that metal, drawn at random from the perfect cell, and the difference is added to the initial-state shift. A defect's cell is aligned with the perfect one on the levels of the half of the atoms that lie furthest from the defect. The atoms described are any hydroxyl's O, the nearest metal to any H on metal and, where electrons are trapped, the nearby metal or pair of metals whose spheres gain most s electrons in r²SCAN. Beside an H, those must also match the metals that hold the electrons in our DFT code. If that leaves no O or no metal, the most changed one is added, which is that within 4 Å whose 1s level the defect moves most, up or down. In, Ga and Zn count as bonded to O within 2.65, 2.35 and 2.5 Å, and to H within 2.45, 2.2 and 2.25, and H to O within 1.3.", "film's_making": "The film is modelled by 6 cubic, periodic and stoichiometric cells of 150 atoms, with no surface and no hydrogen of their own. A learned potential cooled each from a melt, at 30 K/ps from 1,900 to 700 K, at no pressure. Most compositions were cooled more slowly, but those like this one then tend to crystallise. 2 more of this film's cells were dropped for beginning to crystallise. r²SCAN relaxed the cells to zero pressure, though a cube keeps a shear stress of about 1 GPa, and aged them: it put a vacancy (neutral, and +2) or a proton at each O, or a hydride beside each metal atom, relaxed, undid that and relaxed again, and kept any form that was over 0.04 eV lower with no O–O or metal–metal bond. A wider search can still find lower ones. A sputtered or ALD film isn't made so, and its structure may differ.", "known_errors": "An initial-state shift can have the wrong sign beside a defect: in our first 450 or so defects, r²SCAN's hole added 0.4 to 1.0 eV at a hydroxyl, and took 0.3 to 1.0 eV from a metal with trapped electrons, 0.2 ± 0.1 from a hydride's metal and 0.1 ± 0.2 from an O beside a vacancy. Beside a charged defect that was alone, with no free carriers, the shifts would be roughly 0.2 eV higher for each positive charge and lower for each negative one, which can be 100% of them, and that isn't added. The few drawn atoms leave the zero of the shifts with a hole unsure by about 0.04 eV, or 8% of a shift of 0.5 eV. In five defects' cells, a cutoff of 600 eV or four k-points moved r²SCAN's shifts by at most 0.01 eV, or 2% of their mean size. Between gases, such shifts were within about 5% of those of PySCF with all electrons, though each metal had only two or three gases. No larger cell was tried, and no second code has repeated a film.", "lab_check": "Against hydroxyls' measured O 1s shifts in eight crystalline hydroxides and oxyhydroxides, r²SCAN's were 14% (0.16 eV) off on average, mostly too small, which passes our bar of 25%. LAK's and HSE06's were 12% off. In amorphous InGaZnO₄, ZnGa₂O₄ and ZnAl₂O₄, seven separations of O 1s from a metal's line, less the same in that metal's own oxide, were 92% (0.23 eV) off in r²SCAN, which misses that bar, though the sources themselves scatter by 0.1 to 0.3 eV. The shifts of metal–metal bonds in GaSe and InSe had the right sign and were 33% too small, but are too few for a test. No shift at a vacancy or a hydride was checked.", "series": "XPS shifts: added H atoms in amorphous In–Zn oxide (In:Zn = 1:5)", "cell": {"name": "cell 5, site 81", "atoms_with_no_defect": "In12 Zn60 O78", "side_Å": 12.18, "film's_density_g/cm³": 5.92}, "charge": "−1", "hydrogen_is": "a hydroxyl", "atoms_within_4_Å_of_the_defect_or_described_below,_by_their_numbers_in_this_cell,_xyz_in_Å": "H 150: 0.00 0.00 0.00; O 121: -0.74 -0.33 0.58; Zn 26: 0.80 0.66 -1.76; Zn 53: 2.09 0.95 0.28; Zn 12: -0.73 0.39 2.34; Zn 40: -1.45 -2.06 0.07; Zn 65: -2.68 0.52 0.38; O 103: 2.42 -0.18 1.89; O 78: -0.62 -2.57 -1.60; O 120: -2.92 -1.01 -0.93; O 82: -2.19 2.39 0.47; O 106: 0.49 -2.58 2.03; O 81: 0.19 2.16 2.57; Zn 36: 2.22 -2.12 1.41; In 3: -1.78 -0.97 -2.74; O 123: -0.05 -0.08 -3.48; Zn 38: -1.15 3.21 -0.88; O 138: -2.66 -0.08 2.39; O 139: 3.53 0.59 -0.95; Zn 48: 1.21 -3.19 -1.64; O 144: 2.63 -2.76 -0.38; Zn 18: 1.62 0.75 3.40; Zn 63: 1.14 3.41 1.36; O 80: 1.64 1.93 -2.95", "about_this_form": ["In r²SCAN this form's highest filled level lies over the conduction edge or within 0.3 eV of it, so in a larger cell the band may take its electrons.", "Its H is bonded as at charge +1, and metals nearby trap the two further electrons. Except in Ga-rich films with no In, such forms nearly always lie over their site's form at +1 in HSE06, even with the Fermi level at the conduction edge."], "atoms": [{"line": "O 1s of atom 121", "is": "a hydroxyl's O", "neighbours_(and_how_many_O_each_metal_has)": "Zn at 1.91 Å (4 O), Zn at 1.94 Å (4 O), Zn at 2.13 Å (5 O); H at 0.994 Å", "from_the_defect_Å": 0.99, "in_the_perfect_film": "Zn at 1.98 Å (4 O), Zn at 2.00 Å (4 O), Zn at 2.00 Å (4 O), Zn at 2.14 Å (5 O)", "moved_from_there_Å": 1.13, "initial-state_shift_in_r²SCAN_eV": 0.6, "of_which_the_change_from_the_perfect_film_eV": 0.52, "shift_with_the_hole_eV": {"r²SCAN": 1.01, "LAK": 1.06, "HSE06": 1.0}}, {"line": "Zn 2p of atom 26", "is": "a metal with a share of the trapped electrons", "neighbours": "O at 1.94 and 2.06 Å; nearest metal Zn at 2.43 Å", "from_the_defect_Å": 2.04, "in_the_perfect_film": "O at 1.99, 2.00, 2.04 and 2.11 Å; nearest metal Zn at 2.66 Å", "moved_from_there_Å": 1.78, "s_electrons_gained_in_r²SCAN": 0.2, "initial-state_shift_in_r²SCAN_eV": 1.29, "of_which_the_change_from_the_perfect_film_eV": 0.8, "shift_with_the_hole_eV": {"r²SCAN": 0.48, "LAK": 0.44, "HSE06": 0.4}}, {"line": "Zn 2p of atom 53", "is": "a metal with a share of the trapped electrons", "neighbours": "O at 1.93, 1.99 and 2.00 Å; nearest metal Zn at 2.43 Å", "from_the_defect_Å": 2.31, "in_the_perfect_film": "O at 1.92, 1.98, 2.00 and 2.02 Å; nearest metal Zn at 2.78 Å", "moved_from_there_Å": 0.42, "s_electrons_gained_in_r²SCAN": 0.06, "initial-state_shift_in_r²SCAN_eV": 0.45, "of_which_the_change_from_the_perfect_film_eV": 0.39, "shift_with_the_hole_eV": {"r²SCAN": -0.22, "LAK": -0.3, "HSE06": -0.3}}], "other_atoms_within_4_Å": {"columns": "the atom (and its neighbours), its distance from the defect in Å, its initial-state shift in r²SCAN, and the change in that from the perfect film, in eV", "rows": ["Zn 12 (4 O) 2.49 0.33 0.39", "Zn 40 (4 O, was 5 O) 2.52 0.14 -0.14", "Zn 65 (5 O, was 4 O) 2.76 -0.08 -0.04", "O 103 (Zn4) 3.08 0.04 0.03", "O 78 (InZn3) 3.09 0.18 0.07", "O 120 (In2Zn2) 3.23 0.10 0.03", "O 82 (Zn4) 3.28 -0.14 -0.30", "O 106 (InZn2, was InZn3) 3.32 -0.29 -0.42", "O 81 (Zn5, was Zn4) 3.37 0.34 0.47", "Zn 36 (4 O) 3.38 -0.23 -0.29", "In 3 (5 O) 3.41 0.28 0.07", "O 123 (In2Zn2) 3.48 0.65 0.48", "Zn 38 (4 O) 3.52 -0.15 -0.24", "O 138 (Zn5, was Zn4) 3.57 0.02 -0.08", "O 139 (InZn3) 3.70 -0.19 -0.11", "Zn 48 (4 O) 3.79 0.22 0.12", "O 144 (Zn4) 3.83 0.18 0.08", "Zn 18 (4 O) 3.84 0.35 0.12", "Zn 63 (4 O) 3.84 0.09 0.28", "O 80 (InZn3) 3.89 -0.09 -0.10"]}, "initial-state_shifts_in_r²SCAN_of_the_cell's_77_O_other_than_a_hydroxyl's": {"mean_change_from_the_perfect_film_of_the_11_within_4_Å_eV": 0.01, "greatest_eV": {"here": 0.81, "at_the_same_sites_in_the_perfect_film": 0.9}, "number_over_+0.8_eV": {"here": 1, "at_the_same_sites_in_the_perfect_film": 1}}, "rough_addition_to_the_shifts_beside_the_defect_if_it_were_alone,_with_no_background_or_free_carriers,_as_a_point_charge_in_the_film's_calculated_static_permittivity_eV": -0.23, "mean_seconds_for_one_hole_on_16_vCPUs,_with_the_last_two_starting_from_r²SCAN's_orbitals": {"the start in PBEsol": 177, "r²SCAN": 326, "LAK": 371, "HSE06": 2004}, "run_times": ["r²SCAN ground state, with core levels and field gradients, in VASP, 2 runs (150 to 151 atoms): 303 to 380 s each on 16 vCPUs (Intel Xeon).", "single points with a core hole in r²SCAN, then LAK, then HSE06, in VASP, 3 runs (151 atoms): 2,330 to 3,333 s each on 16 vCPUs (AMD EPYC).", "LAK ground state, with core levels and field gradients, in VASP (151 atoms): 352 s on 16 vCPUs (Intel Xeon).", "HSE06 ground state, with core levels and field gradients, in VASP (151 atoms): 1,937 s on 16 vCPUs (AMD EPYC)."]}